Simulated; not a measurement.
{"formula": "Sc2Ni3Pt3", "space_group": "Pmmm", "property": "Bader charges", "method": {"name": "r²SCAN, with Bader's analysis of the density", "program": "our DFT code", "known_error": "In our tests on over 100 crystals, our DFT code's and VASP's mean charges of an element differed by 0.01 e in the median, and by about 0.3 e at most, in perchlorates, where our DFT code's match a calculation with all the electrons."}, "notes": ["Sites are numbered by element in the order of the structure's list, and are given only where an element's atoms differ by 0.05 e or more.", "A Bader charge is not an oxidation state: in a salt it's usually smaller, and in an alloy it also counts how the atoms share the space.", "Our own script averages the atoms' charges, and gives any maximum of the density on a bond between two like atoms of a non-metal or metalloid to those atoms.", "Electrons between the atoms, as in an electride, count as an atom's unless the density has a maximum there.", "The values leave out spin–orbit coupling.", "The remaining notes are on the crystal's structure and ground state.", "r²SCAN can give a metal moments that are too large, or that the real one lacks, and can choose the wrong order."], "values": {"mean_charges_e": {"Sc": 1.63, "Ni": -0.13, "Pt": -0.96}, "charges_of_unlike_sites_e": {"Ni1": -0.23, "Ni2": -0.07, "Pt1": -0.86, "Pt2": -1.19, "Pt3": -0.84}, "mean_basin_volumes_Å3": {"Sc": 9.2, "Ni": 12.7, "Pt": 19.2}}, "structure": {"cell": {"a": 3.869, "b": 3.881, "c": 7.576}, "sites": [["Sc", "2q", 0, 0, 0.2457], ["Ni", "1b", 0.5, 0, 0], ["Ni", "2t", 0.5, 0.5, 0.244], ["Pt", "1d", 0.5, 0, 0.5], ["Pt", "1e", 0, 0.5, 0], ["Pt", "1g", 0, 0.5, 0.5]], "relaxed_in": "r²SCAN", "starting_structure": "a calculated one from the Alexandria database"}, "ground_state": {"method": "r²SCAN", "program": "our DFT code", "energy_above_hull_meV_per_atom": 9, "magnetic_order": "ferromagnetic"}, "notes_on_the_results": {"notes": ["The remaining notes are on the crystal's structure and ground state.", "Another structure of this formula, one built by analogy with a form of Sc₂Rh₃Pt₃, in space group Pmmm too but with its atoms arranged differently, lies 6 meV per atom below the crystal."]}, "run_times": {"this_property": ["Our DFT code, r²SCAN single point with Bader charges (8 atoms, 800 k-points, spin-polarised): 41 s on 16 vCPUs (AMD EPYC)."]}}